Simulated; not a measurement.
{"formula": "Hg3PaS2Cl6", "space_group": "C2/m", "property": "electric field gradients and quadrupole couplings", "method": {"name": "r²SCAN+rVV10", "program": "dft", "known_error": "These runs use the DFT code's usual PAW data, as the ground state did."}, "notes": ["The gradients are for atoms at rest. Vzz is the tensor's principal value of largest size. A coupling is the size of eQVzz/h, for the isotope's tabulated quadrupole moment Q (Stone, IAEA, INDC(NDS)-0833, 2021). A site's number counts its element's sites in the structure's order.", "Spin–orbit coupling is left out, which can move the gradients at and beside Hg and Pa. In our tests it moved some heavy elements' by next to nothing, and Bi's in Bi₂Se₃ by over half.", "The gradients are those of the magnetic state, whose order, uneven filling of the orbitals or slight distortion can give a site a gradient or an asymmetry that the structure's symmetry forbids. Where it makes a site's atoms differ, the largest is given. An NQR line leaves out the hyperfine field of that order, which would split it.", "The remaining notes are on the crystal's structure and ground state.", "Few compounds of Pa have been made, so a missing competing phase is likelier than usual.", "A partly filled 5f shell has several states in r²SCAN, and a calculation can end in one that is up to 0.1 eV per atom above the lowest, with another gap and another ranking of the magnetic orders.", "r²SCAN+rVV10 can give a metal moments that are too large, or that the real one lacks, and can choose the wrong order."], "caution": "Some of these results are doubtful; see the notes after them.", "values": {"sites": {"Hg1": {"Vzz_1e21_V_per_m2": -57.0, "asymmetry": 0.26, "Vzz_axis": "towards a neighbouring S", "isotope": "201Hg", "quadrupole_coupling_size_MHz": 534, "highest_NQR_line_MHz": 270}, "Hg2": {"Vzz_1e21_V_per_m2": -50.6, "asymmetry": 0.21, "Vzz_axis": "towards a neighbouring S", "isotope": "201Hg", "quadrupole_coupling_size_MHz": 474, "highest_NQR_line_MHz": 239}, "Pa": {"Vzz_1e21_V_per_m2": null}, "S": {"Vzz_1e21_V_per_m2": -15.8, "asymmetry": 0.33, "isotope": "33S", "quadrupole_coupling_size_MHz": 26.6, "highest_NQR_line_MHz": 13.5}, "Cl1": {"Vzz_1e21_V_per_m2": -1.42, "asymmetry": 0.73, "isotope": "35Cl", "quadrupole_coupling_size_MHz": 2.8, "highest_NQR_line_MHz": 1.52}, "Cl2": {"Vzz_1e21_V_per_m2": -4.03, "asymmetry": 0.39, "isotope": "35Cl", "quadrupole_coupling_size_MHz": 7.96, "highest_NQR_line_MHz": 4.08}}}, "structure": {"cell": {"a": 14.992, "b": 7.505, "c": 6.471, "beta": 114.77}, "sites": [["Hg", "2a", 0, 0, 0], ["Hg", "4e", 0.25, 0.25, 0], ["Pa", "2d", 0, 0.5, 0.5], ["S", "4i", 0.1757, 0, 0.1075], ["Cl", "4i", 0.4049, 0, 0.0465], ["Cl", "8j", 0.1153, 0.2463, 0.4756]], "relaxed_in": "r²SCAN+rVV10", "starting_structure": "a calculated one from the Alexandria database"}, "ground_state": {"method": "r²SCAN+rVV10", "program": "dft", "energy_above_hull_meV_per_atom": 55, "magnetic_order": "ferromagnetic", "kind_of_order_is_decided_in_this_method": false}, "notes_on_the_results": {"notes": ["In 10²¹ V/m², Vzz comes out as −13.6 (asymmetry 0.96) at Pa. That isn't given as a value, since the f shell may be partly filled, and this calculation can't be relied on for which of its orbitals are filled.", "At S, Cl1 and Cl2, a coarser mesh of k-points may change the gradient by up to a quarter, or by 0.04 × 10²¹ V/m² where it is small.", "We haven't compared a gradient at Hg1 and Hg2 with measurement, so the known error doesn't cover it.", "Where the asymmetry is near 1, Vzz's sign and axis say little.", "The remaining notes are on the crystal's structure and ground state.", "The crystal's relaxation moved far from the starting structure.", "The crystal's strongest bonds, judged by their lengths, formed layers before its relaxation, and now form a three-dimensional network.", "The ground state's moments on protactinium are the spins alone, without the orbital moments that spin–orbit coupling brings. The real moments on protactinium, and their order, may be quite different, or they may vanish.", "The magnetic order is undecided, since the lowest states are too close to rank with confidence.", "The ground state's Fermi level lies above a gap of about 2.1 eV, with 1 electron between them for every 12 atoms. r²SCAN puts the filled 5f levels of protactinium too high and the empty ones too low, which can close a gap, and then makes its magnetic order unreliable. Such salts are usually insulators, so the real crystal may well have a gap."]}, "run_times": {"this_property": ["r²SCAN+rVV10 single point with electric field gradients (12 atoms, 600 k-points, spin-polarised): 2.0 min on 16 vCPUs (Intel Xeon).", "r²SCAN+rVV10 single point with electric field gradients on a coarser k-mesh as a check (12 atoms, 300 k-points, spin-polarised): 76 s on 16 vCPUs (Intel Xeon).", "Together these used 52 vCPU-minutes."]}}